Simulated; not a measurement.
{"formula": "Sc5Ru4In", "space_group": "P4/mmm", "property": "relaxed structure and formation energy", "method": {"name": "r²SCAN", "program": "dft", "known_error": "On alloys and other crystals with few anions or none in our tests, it missed measured formation enthalpies by 0.05 eV per atom and volumes by 1.5% on average. Its competing phases and elements may have used one too. Put on one zero, their energies agreed within 0.13 meV per atom in nine of ten, but about one magnetic run in fifty ended in another state."}, "notes": ["A learned potential took the relaxation's first steps, and DFT finished it. No distortion of lower symmetry was looked for, except any that an order of spins or orbitals brings, so the crystal may be unstable against one.", "The hull is built from a list of measured and predicted phases of these elements, in the same method. Most of those were relaxed by a learned potential and then loosely by DFT, which in a few left the potential's cell as it was.", "In our tests the cohesive energies of 22 transition metals missed by 0.4 eV per atom on average, and a compound carries its elements' errors in proportion.", "The states at the Fermi level are averaged over about 0.1 eV.", "A label such as Sc1 counts that element's sites, in the structure's order.", "The formation energy is relative to hcp Sc (ferromagnetic in r²SCAN, unlike the real metal; the moments lower that metal by about 40 meV per Sc atom), hcp Ru and tetragonal In.", "Our list of phases has no other structure of this formula, so none was compared."], "structure": {"cell": {"a": 3.233, "c": 16.776}, "sites": [["Sc", "1a", 0, 0, 0], ["Sc", "2g", 0, 0, 0.1875], ["Sc", "2g", 0, 0, 0.3719], ["Ru", "2h", 0.5, 0.5, 0.0956], ["Ru", "2h", 0.5, 0.5, 0.2869], ["In", "1d", 0.5, 0.5, 0.5]], "relaxed_in": "r²SCAN", "before_relaxation": {"source": "a calculated one from the Open Quantum Materials Database", "space_group": "P4/mmm", "cell": {"a": 3.25, "c": 16.801}, "sites": [["Sc", "1a", 0, 0, 0], ["Sc", "2g", 0, 0, 0.188], ["Sc", "2g", 0, 0, 0.3732], ["Ru", "2h", 0.5, 0.5, 0.0957], ["Ru", "2h", 0.5, 0.5, 0.2878], ["In", "1d", 0.5, 0.5, 0.5]]}}, "values": {"formation_energy_eV_per_atom": -0.611, "energy_above_hull_meV_per_atom": 2, "cohesive_energy_eV_per_atom": 5.38, "band_gap_eV": 0.0, "states_at_fermi_level_per_eV_per_atom": 0.53, "unenhanced_sommerfeld_coefficient_mJ_per_K2_per_mol_of_atoms": 1.25, "density_g_per_cm3": 7.05, "volume_Å3_per_atom": 17.53, "magnetic_order": "none", "dimensions_of_bonding": 3, "is_polar": false, "nearest_neighbours_Å": {"Sc–Ru": 2.69, "Sc–In": 3.14}, "neighbours": {"Sc1": "8 Ru at 2.79 Å and 6 Sc (2 at 3.14 and 4 at 3.23 Å)", "Sc2": "8 Ru (4 at 2.76 and 4 at 2.83 Å) and 6 Sc (1 at 3.09, 1 at 3.14 and 4 at 3.23 Å)", "Sc3": "4 Ru at 2.69 Å, 5 Sc (1 at 3.09 and 4 at 3.23 Å) and 4 In at 3.14 Å", "Ru1": "8 Sc (4 at 2.76 and 4 at 2.79 Å) and 6 Ru (2 at 3.21 and 4 at 3.23 Å)", "Ru2": "8 Sc (4 at 2.69 and 4 at 2.83 Å) and 5 Ru (1 at 3.21 and 4 at 3.23 Å)", "In": "8 Sc at 3.14 Å and 4 In at 3.23 Å"}, "shortest_distances_of_other_pairs_Å": {"Ru–In": 3.57}, "lowest_mixture_of_other_formulas": [{"formula": "Sc6Ru5In", "space_group": "Immm", "share_of_atoms": 0.8, "formation_energy_eV_per_atom": -0.605, "structure_is_from": "Alexandria"}, {"formula": "Sc3Ru2In", "space_group": "P4/mmm", "share_of_atoms": 0.2, "formation_energy_eV_per_atom": -0.643, "structure_is_from": "OQMD"}], "energy_above_that_mixture_meV_per_atom": 2}, "notes_on_the_results": {"notes": ["The relaxed crystal is itself among the listed phases, one from OQMD.", "No lower state came from starting with parallel spins."]}, "run_times": {"relaxation_and_ground_state": ["The learned potential PET-MAD, first guess at the structure, which DFT may not use (10 atoms): 11 s on 4 vCPUs (AMD EPYC).", "r²SCAN single point, 5 runs (10 atoms): from 13 s (50 k-points, spin-polarised) to 19 s (256 k-points, spin-polarised, light settings) on 4 vCPUs (AMD EPYC), summing to 80 s.", "r²SCAN relaxation (10 atoms, 256 k-points, 5 steps): 9 s on 16 vCPUs (AMD EPYC).", "r²SCAN single point with band energies (10 atoms, 288 k-points, bands at 141 k-points): 9 s on 16 vCPUs (AMD EPYC).", "Together these used 11 vCPU-minutes."]}}